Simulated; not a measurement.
{"formula": "NbV5Mn6", "space_group": "Cmmm", "property": "Bader charges", "method": {"name": "r²SCAN, with Bader's analysis of the density", "program": "our DFT code", "known_error": "In our tests on over 100 crystals, our DFT code's and VASP's mean charges of an element differed by 0.01 e in the median, and by about 0.3 e at most, in perchlorates, where our DFT code's match a calculation with all the electrons."}, "notes": ["A Bader charge is not an oxidation state: in a salt it's usually smaller, and in an alloy it also counts how the atoms share the space.", "Our own script averages the atoms' charges, and gives any maximum of the density on a bond between two like atoms of a non-metal or metalloid to those atoms.", "Electrons between the atoms, as in an electride, count as an atom's unless the density has a maximum there.", "The remaining notes are on the crystal's structure and ground state.", "r²SCAN can give a metal moments that are too large, or that the real one lacks, and can choose the wrong order.", "r²SCAN's large moments on V made several metals' volumes over 5% too large in our tests."], "values": {"mean_charges_e": {"Nb": 0.45, "V": 0.61, "Mn": -0.58}, "mean_basin_volumes_Å3": {"Nb": 15.4, "V": 11.7, "Mn": 14.9}}, "structure": {"cell": {"a": 4.253, "b": 12.768, "c": 6.018}, "sites": [["Nb", "2a", 0, 0, 0], ["V", "2d", 0, 0, 0.5], ["V", "4i", 0, 0.3316, 0], ["V", "4j", 0, 0.3334, 0.5], ["Mn", "4l", 0, 0.5, 0.2551], ["Mn", "8n", 0, 0.1687, 0.2535]], "relaxed_in": "r²SCAN", "starting_structure": "a calculated one from the Alexandria database"}, "ground_state": {"method": "r²SCAN", "program": "our DFT code", "energy_above_hull_meV_per_atom": 35, "magnetic_order": "ferrimagnetic"}, "run_times": {"this_property": ["Our DFT code, r²SCAN single point with Bader charges (12 atoms, 540 k-points, spin-polarised): 49 s on 16 vCPUs (AMD EPYC)."]}}